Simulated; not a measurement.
{"formula": "SrRuTaO6", "space_group": "P312", "property": "dielectric response", "method": {"name": "r²SCAN finite displacements for the vibrations and the Born charges, by forces and Berry phases, and HSE06 perturbation theory for the electronic permittivity, at 0 K, in its magnetic order and averaged over that order's domains", "program": "dft", "known_error": "In our tests of this method on magnetic insulators in which HSE06 gave a value, most of them with a U, the electronic permittivity was typically 5% from the measured one (12 crystals, whose mean errors reached 10%), and the static one typically 7% (15, many measured at room temperature, whose mean errors reached 21%), but no tested crystal had a moment on a 4d or 5d metal."}, "notes": ["Perturbation theory here doesn't take r²SCAN with spin, so the electronic permittivity is HSE06's, on the same structure.", "The indices and the reflectance, at normal incidence, hold well below the gap and above the vibrations, and the polarisability is by Clausius and Mossotti's relation. A single permittivity is a mean over directions, and the single index and the reflectance follow from the mean electronic permittivity. The principal indices are listed lowest first, and the birefringence is their spread.", "Tensors have x along a and y in the plane of a and b, and a Born tensor is that of the atom at its site's listed position, with a row for each direction of the field.", "The listed frequencies are harmonic, at Γ and transverse, with each degenerate set given once. Stability away from Γ wasn't calculated.", "The static permittivity is for a cell that keeps its shape, so it leaves out any part from a piezoelectric strain.", "The values leave out spin–orbit coupling.", "The remaining notes are on the crystal's structure and ground state.", "The magnetic orders were compared without spin–orbit coupling, which is strong on Ru, and can change which is lowest.", "r²SCAN can choose the wrong magnetic order, or give one to a crystal that really has none."], "caution": "The crystal's structure or ground state is in some doubt; see the notes after the results.", "structure": {"cell": {"a": 5.239, "c": 5.355}, "sites": [["Sr", "1a", 0, 0, 0], ["Ru", "1d", "1/3", "2/3", 0.5], ["Ta", "1f", "2/3", "1/3", 0.5], ["O", "6l", 0.0046, 0.3794, 0.297]], "relaxed_in": "r²SCAN", "starting_structure": "a calculated one from the Alexandria database"}, "values": {"static_permittivity": 19.4, "electronic_permittivity": 4.43, "ionic_permittivity": 15.0, "refractive_index": 2.11, "principal_refractive_indices": [1.777, 2.252, 2.252], "birefringence": 0.475, "reflectance_below_the_gap": 0.127, "electronic_polarisability_Å3_per_formula_unit": 16.2, "static_permittivity_tensor": [[24.6, 0, 0], [0, 24.6, 0], [0, 0, 9.1]], "electronic_permittivity_tensor": [[5.07, 0, 0], [0, 5.07, 0], [0, 0, 3.16]], "born_charges_e": [{"site": "Sr", "mean": 2.85, "tensor": [[2.53, 0, 0], [0, 2.53, 0], [0, 0, 3.47]]}, {"site": "Ru", "mean": 5.4, "tensor": [[6.66, 0, 0], [0, 6.66, 0], [0, 0, 2.88]]}, {"site": "Ta", "mean": 6.38, "tensor": [[8.35, 0, 0], [0, 8.35, 0], [0, 0, 2.43]]}, {"site": "O", "mean": -2.44, "tensor": [[-3.56, -1.19, 0.36], [-1.3, -2.29, -0.56], [0.13, -0.59, -1.46]]}], "infrared_active_frequencies_cm-1": [55, 124, 136, 191, 235, 246, 317, 418, 461, 518, 537, 569, 621], "permittivity_that_each_adds": [0.43, 1.23, 1.1, 1.83, 4.16, 0.05, 0.8, 4.92, 0.0, 0.05, 0.0, 0.4, 0.0], "other_optical_frequencies_cm-1": [286, 666, 734], "highest_polar_longitudinal_frequency_cm-1": 723}, "ground_state": {"method": "r²SCAN", "program": "dft", "energy_above_hull_meV_per_atom": 51, "magnetic_order": "antiferromagnetic"}, "notes_on_the_results": {"notes": ["Of the 15.0 that the ions add to the mean permittivity, 4.92 comes from the vibration at 418 cm⁻¹ (kinetic energy 86% O and 14% Ru), 4.16 from that at 235 cm⁻¹ (66% O and 29% Ta) and 1.83 from that at 191 cm⁻¹ (77% O and 15% Ta). The lowest vibration that adds 0.1 or more is at 55 cm⁻¹ (46% Ta, 44% Ru and 10% O), and adds 0.43. The polar vibrations' mean frequency, weighted by what each adds and taken over inverse squares, is 183 cm⁻¹.", "The lowest optical vibration's kinetic energy is 46% Ta, 44% Ru and 10% O, and the highest one's 100% O.", "For comparison, the crystal was relaxed again and calculated wholly in PBEsol, with a U of 3.5 eV on Ru. Its volume there is 1.1% smaller. Its gap on the k-mesh is then 1.65 eV. That gives a mean electronic permittivity of 5.34 and a static one of 19.8, with the lowest vibration at 68 cm⁻¹. That relaxation, and any run in PBEsol with phonons or Berry phases, count in this record's times, but not in its values.", "The remaining notes are on the crystal's structure and ground state.", "A non-collinear magnetic order, of which none was calculated, is likely to be lower.", "Without a U, the gap in r²SCAN of a compound with moments on an open d shell can be several times too narrow."]}, "run_times": {"this_property": ["r²SCAN finite-difference Γ-point phonons with their ground state (18 atoms, 72 k-points, spin-polarised): 5.2 min on 16 vCPUs (Intel Xeon).", "r²SCAN single point with Berry-phase polarisation, 28 runs (18 atoms, 96 k-points, spin-polarised): 11 to 47 s each on 16 vCPUs, summing to 12 min.", "HSE06 single point (18 atoms, 24 k-points, spin-polarised): 51 s on 16 vCPUs (Intel Xeon).", "HSE06 DFPT permittivity and Born charges with their ground state (18 atoms, 24 k-points, further k-points of its own for the field's response, spin-polarised): 2.2 min on 32 vCPUs (AMD EPYC).", "PBEsol+U single point (18 atoms, 36 k-points, spin-polarised): 16 s on 4 vCPUs (Intel Xeon).", "PBEsol+U single point (18 atoms, 144 k-points, spin-polarised): 16 s on 16 vCPUs (Intel Xeon).", "PBEsol+U relaxation (18 atoms, 36 k-points, spin-polarised, 5 steps): 13 s on 16 vCPUs (Intel Xeon).", "PBEsol+U single point with band energies, 3 runs (18 atoms, 144 k-points, spin-polarised): from 27 s (bands at 28 k-points) to 35 s (bands at 21 k-points) on 16 vCPUs, summing to 90 s.", "PBEsol+U DFPT Γ-point phonons, permittivity and Born charges with their ground state (18 atoms, 72 k-points, further k-points of its own for the field's response, spin-polarised): 71 s on 16 vCPUs (AMD EPYC).", "Together these used 6.8 vCPU-hours."]}}